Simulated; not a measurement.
{"material": "A free film of polar orthorhombic (Pca2₁) HfO2 with (101) faces, 6 layers of cations thick, at its crystal's own lattice, with 1 × (OH⁻ added on the polarisation's positive face and H⁺ added on its negative one) in the cell", "series": ["A free film of polar orthorhombic (Pca2₁) HfO2 with (101) faces, at its crystal's own lattice, with 1 × (OH⁻ added on the polarisation's positive face and H⁺ added on its negative one) in the cell. What changes is the thickness.", "A free film of polar orthorhombic (Pca2₁) HfO2 with (101) faces, 6 layers of cations thick, at its crystal's own lattice. What changes is what cancels the polarisation's bound charge.", "A free film of a compound in the phase polar orthorhombic (Pca2₁) with (101) faces, 6 layers of cations thick, at its crystal's own lattice, with 1 × (OH⁻ added on the polarisation's positive face and H⁺ added on its negative one) in the cell. What changes is the compound."], "method": "Plane-wave PAW DFT in VASP 6.6.1, with static nuclei and a 600 eV cutoff, on a neutral periodic film of Hf12O25H2 with 14 Å of vacuum and a dipole correction. It was cut from the crystal's r²SCAN+rVV10 structure (indexed on a cell of 5.225, 5.015 and 5.038 Å at 90.0°, 90.0° and 90.0°), with a face of 5.015 × 7.258 Å at 90.0°. Energies are on a 2×1 k-mesh that is shifted off Γ. Levels are on a 2×2 one with Γ, which can miss a band's edge, and so are HSE06's energies, as differences from r²SCAN+rVV10's. One-shot HSE06 is HSE06's energy and levels on r²SCAN+rVV10's orbitals, without self-consistency. There is no vibrational energy, substrate or electrode. The learned potential PET-MAD, with an electrostatic term of ours, relaxed 792 arrangements of a face on 1 cut of the crystal, with the inside held, and then 45 whole films. It also relaxed 1 start made from the forms that like films take at another thickness or strain, in a smaller cell or in a like compound. With steps from PET-MAD, r²SCAN+rVV10 relaxed 3 structures, and this is the lowest that keeps the phase. The others ended +0.06 and +0.16 eV from it. No larger cell was searched, and no other phase unless this film or a like one fell into it. Every atom was free, with no symmetry. The other functionals' values are single points on that structure and on its crystal's. By our own marks, a film keeps its phase if at most a twentieth of its middle layers' bonds break, as few are new, and as vectors they lie within 0.35 Å of the crystal's on average. A bond that moves by over 1.2 Å counts as broken.", "known_errors": ["We have no measured energy for this sort of ending.", "The crystals' ionisation energies in HSE06, one-shot or self-consistent, against 9 from photoemission on oxides and GaN: 7% off on average (our mark is 10%), and 3 are too large in size; the changes between them are 71% off (mark 50%), and 24 of 27 go the right way. This missed our marks.", "A search with twice the effort, from another seed, found a lower form, by over 0.02 J/m², in 3 of 34 films with an ending or moved ions that keep their phase. The largest gain was 0.09 J/m², or 8% of their mean surface energy.", "The records give the forms so found, but a film with no such start may have missed as much.", "With hydrogen on the faces, the levels depend on which of several nearly tied arrangements is lowest. In 33 of our first 94 watered films with several forms, those within 0.1 eV of each other differed by over 0.5 eV in the vacuum's step, and by up to 1.9 eV, or 30% of an ionisation energy.", "In PBEsol, Quantum ESPRESSO's energies for each area differ from VASP's by 1.1% on average, in 82 of our bare films.", "On average over the 348 of our bare HfO2 films that had both, one-shot HSE06 differs from self-consistent HSE06 by 0.3% in the energy for each area, +0.05 eV (+0.6%) in the ionisation energy and +0.13 eV (+2.5%) in the gap.", "Another code, our DFT code, with its own PAW files, puts the polar, antipolar and tetragonal crystals' r²SCAN+rVV10 energies over the monoclinic's within 2.1 meV per cation of VASP's, and within 3.5%."], "doubts": ["Some of these results are doubtful; see the notes after them."], "thickness_at_the_crystal's_density_nm": 1.09, "r²SCAN+rVV10_phase": "Of the 53 bonds that its middle has as cut, it has broken 0, and it has made 0 new. As vectors they lie 0.14 Å from the crystal's. The coordination there is 6.8. So it keeps its phase.", "energies": {"about": "The film's energy over that of its crystal and the gases, for the area of its two faces, so it's their mean. The cell takes up 1 H2O, as free molecules at 0 K.", "surface_energy_J_per_m2": {"r²SCAN+rVV10": 1.553, "r²SCAN": 1.337, "PBEsol": 1.252, "LDA": 1.414, "one-shot HSE06": 1.253, "HSE06": 1.249, "spread_as_percent_of_the_main_value": 20}, "the_compound's_usual_phase": "monoclinic (P2₁/c)", "the_film's_energy_over_that_phase's_crystal_and_the_gases_meV_per_cation": {"r²SCAN+rVV10": 632.7, "r²SCAN": 568.0, "PBEsol": 533.9, "LDA": 584.0, "one-shot HSE06": 546.3, "HSE06": 545.2}, "its_own_crystal's_part_of_that_meV_per_cation": {"r²SCAN+rVV10": 44.8, "r²SCAN": 61.7, "PBEsol": 60.0, "LDA": 48.6, "one-shot HSE06": 71.9, "HSE06": 72.4}, "energy_of_the_change_from_the_bare_film_eV": {"for": "each pair of charges", "r²SCAN+rVV10": -3.593, "r²SCAN": -3.39, "PBEsol": -3.175, "LDA": -3.542, "one-shot HSE06": -3.089, "HSE06": -3.076, "methods_agree_on_the_sign": "yes"}}, "r²SCAN+rVV10_stress": {"about": "The film's stress beyond its crystal's, as the mean of its two faces. It's positive where a face would shrink, and x is along the cell's first axis.", "surface_stress_N_per_m": {"xx": 0.43, "yy": 5.54, "xy": -1.55}}, "r²SCAN+rVV10_polarisation": {"the_crystal's_bound_charge_by_formal_charges": "0.91 e on each face of the cell (40 μC/cm²), positive on the bottom", "opposite_charge_of_the_moved_ions_e": 1, "cations'_mean_shift_against_the_anions_along_x_y_and_the_normal_A": {"in_the_crystal": [0.0, -0.199, -0.207], "in_the_film's_middle": [0.005, -0.23, -0.243]}, "about_that_shift": "The film's is the crystal's, plus the mean change in each middle cation's offset from the centre of the 8 anions that are its nearest in the unstrained crystal.", "that_shift_in_the_middle_along_the_crystal's_as_percent_of_it": 116}, "levels_eV": {"the_top's_vacuum_over_the_bottom's": {"r²SCAN+rVV10": -0.12, "r²SCAN": -0.12, "PBEsol": -0.1, "LDA": -0.07, "HSE06": -0.18}, "about_the_edges": "Against the vacuum beside each face. The film's own edges are its last filled and first empty levels, wherever in the film they lie. The crystal's edges are those of the bulk, placed by the mean potential at the middle layers' cations, so they leave out surface states and confinement.", "the_film's_own_edges": {"r²SCAN+rVV10": {"top": {"ionisation_energy": 6.09, "electron_affinity": 1.67}, "bottom": {"ionisation_energy": 6.21, "electron_affinity": 1.79}, "gap": 4.42}, "one-shot HSE06": {"top": {"ionisation_energy": 6.85, "electron_affinity": 1.41}, "bottom": {"ionisation_energy": 6.97, "electron_affinity": 1.53}, "gap": 5.44}, "HSE06": {"top": {"ionisation_energy": 6.76, "electron_affinity": 1.46}, "bottom": {"ionisation_energy": 6.94, "electron_affinity": 1.64}, "gap": 5.3}}, "the_crystal's_edges": {"r²SCAN+rVV10": {"top": {"ionisation_energy": 6.26, "electron_affinity": 1.34}, "bottom": {"ionisation_energy": 6.38, "electron_affinity": 1.47}, "gap": 4.91}, "one-shot HSE06": {"top": {"ionisation_energy": 7.01, "electron_affinity": 0.85}, "bottom": {"ionisation_energy": 7.13, "electron_affinity": 0.98}, "gap": 6.15}, "HSE06": {"top": {"ionisation_energy": 6.91, "electron_affinity": 0.85}, "bottom": {"ionisation_energy": 7.09, "electron_affinity": 1.03}, "gap": 6.06}}, "change_in_the_crystal's_ionisation_energy_from_the_bare_film_as_the_faces'_mean": {"r²SCAN+rVV10": -0.41, "one-shot HSE06": -0.42, "HSE06": -0.44, "methods_agree_on_the_sign": "yes"}}, "r²SCAN+rVV10_structure": {"about": "Coordinations are Hoppe's effective ones, with their weighted bond lengths. An anion's charge is Bader's, with its hydrogens'. A face's anions are those down to 1.2 Å under its outer layer of cations.", "space_group_within_0.05_A": "P1", "its_cut_leaves_two_like_faces": false, "the_crystal": {"coordination": 6.8, "bond_A": 2.131, "bader_charge_e": 2.66, "anions": ["4 O on 3 cations at 2.10 Å, -1.32 e", "4 O on 4 cations at 2.17 Å, -1.34 e"]}, "layers_of_cations_from_the_top": {"coordination": [5.1, 6.4, 6.7, 6.8, 6.8, 5.3], "bond_A": [2.066, 2.123, 2.133, 2.14, 2.158, 2.071], "bader_charge_e": [2.6, 2.66, 2.66, 2.67, 2.65, 2.6]}, "spacings_between_them_A": [1.608, 1.91, 1.796, 1.85, 1.633], "their_changes_from_the_crystal's_percent": [-11.3, 5.3, -1.0, 2.0, -9.9], "each_face's_anions_and_any_foreign_ones_inside": {"top": ["1 O on 2 cations at 1.97 Å, -1.25 e", "3 O on 3 cations at 2.14 Å, -1.32 e", "1 OH on 2 cations at 2.22 Å, -0.70 e"], "bottom": ["1 O on 2 cations at 2.02 Å, -1.28 e", "3 O on 3 cations at 2.16 Å, -1.32 e", "1 OH on 2 cations at 2.20 Å, -0.69 e"]}, "cell_A": [[5.015, 0.0, 0.0], [0.0, 7.258, 0.0], [0.0, 0.0, 25.3]], "fractional_positions": {"H": "0.0927 0.4779 0.7230; 0.8093 0.1943 0.2770", "O": "0.8997 0.4812 0.7204; 0.5747 0.9800 0.6877; 0.0725 0.1144 0.6803; 0.4672 0.5012 0.6783; 0.0686 0.7333 0.6452; 0.4611 0.2384 0.6110; 0.9234 0.3661 0.6095; 0.5316 0.7572 0.6073; 0.9257 0.0004 0.5746; 0.5475 0.4968 0.5399; 0.0798 0.6281 0.5390; 0.4646 0.0167 0.5345; 0.0927 0.2596 0.5041; 0.9204 0.9008 0.4693; 0.4622 0.7622 0.4689; 0.5531 0.2707 0.4598; 0.9168 0.5279 0.4365; 0.0825 0.1841 0.3994; 0.4482 0.5451 0.3944; 0.5486 0.0170 0.3890; 0.1032 0.8246 0.3732; 0.8643 0.5305 0.3340; 0.4032 0.3113 0.3182; 0.8745 0.1393 0.3090; 0.3600 0.8141 0.2888", "Hf": "0.7172 0.7233 0.6784; 0.7393 0.2533 0.6741; 0.2561 0.9891 0.6207; 0.2723 0.5089 0.6047; 0.7355 0.2358 0.5405; 0.7344 0.7776 0.5340; 0.2725 0.4951 0.4726; 0.2766 0.0365 0.4599; 0.7525 0.7569 0.4051; 0.7285 0.3071 0.3811; 0.2536 0.0452 0.3301; 0.2457 0.5867 0.3270"}}, "notes_on_the_results": {"doubts": ["The bare film that its change counts from is only metastable, 0.08 J/m² over one that has left the phase, in r²SCAN+rVV10."]}, "run_times": ["a crystal's r²SCAN+rVV10 relaxation in VASP, with steps from PET-MAD, 6 runs (12 atoms): 264 to 519 s each on 8 vCPUs (AMD EPYC).", "a search of the faces with the learned potential PET-MAD, 5 runs (36 to 39 atoms): 205 to 440 s each on 16 vCPUs (AMD EPYC, Intel Xeon).", "a film's r²SCAN+rVV10 relaxation in VASP, with steps from PET-MAD, 6 runs (36 to 39 atoms): 396 to 690 s each on 16 vCPUs (AMD EPYC).", "relaxations with the learned potential PET-MAD, 4 runs (36 to 39 atoms): 29 to 48 s each on 8 vCPUs (AMD EPYC, Intel Xeon).", "a film's single points in VASP, in r²SCAN+rVV10, r²SCAN, PBEsol and the LDA, with Bader's charges by critic2, 2 runs (36 to 39 atoms): 428 to 468 s each on 16 vCPUs (AMD EPYC, Intel Xeon).", "a film's one-shot HSE06 single point in VASP, after one in r²SCAN+rVV10, 2 runs (36 to 39 atoms): 407 to 488 s each on 16 vCPUs (AMD EPYC).", "a film's HSE06 single point in VASP, after one in r²SCAN+rVV10, 2 runs (36 to 39 atoms): 1,537 to 1,748 s each on 32 vCPUs (AMD EPYC).", "a crystal's single points in VASP, in r²SCAN+rVV10, r²SCAN, PBEsol and the LDA, with Bader's charges by critic2, 2 runs (12 atoms): 183 to 257 s each on 8 vCPUs (AMD EPYC).", "a crystal's one-shot HSE06 single point in VASP, after one in r²SCAN+rVV10, 3 runs (12 atoms): 124 to 227 s each on 8 vCPUs (AMD EPYC).", "a crystal's HSE06 single point in VASP, after one in r²SCAN+rVV10, 3 runs (12 atoms): 583 to 751 s each on 32 vCPUs (AMD EPYC).", "a crystal's r²SCAN+rVV10 relaxation in VASP, with steps from PET-MAD, 3 runs (12 to 24 atoms): 415 to 482 s each on 16 vCPUs (AMD EPYC).", "a crystal's single points in VASP, in r²SCAN+rVV10, r²SCAN, PBEsol and the LDA, with Bader's charges by critic2 (12 atoms): 176 s on 16 vCPUs (AMD EPYC).", "a molecule's r²SCAN+rVV10 relaxation in VASP, and its single points in the other functionals (3 atoms): 457 s on 16 vCPUs (AMD EPYC)."]}